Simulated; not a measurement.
{"formula": "C18H18O6Zn", "space_group": "C2", "property": "band gap under pressure", "method": {"name": "r²SCAN+rVV10, from cells of slightly less and more volume with the shape and atoms relaxed, at 0 K", "program": "dft", "known_error": "In our tests of r²SCAN on nine mostly stiff crystals without moments, the gap's dE/d ln V was on average 1.0 eV from the measured one and its dE/dP 7 meV per GPa, though a soft crystal's error per GPa can be many times that."}, "notes": ["Its molecules, chains or layers are only weakly bound to one another, so the modulus, and any slope per GPa, is rough.", "The remaining notes are on the crystal's structure and ground state.", "In a crystal of molecules, the gap in r²SCAN+rVV10 was typically 35 to 45% narrower than by G₀W₀ in our tests."], "caution": "Some of these results are doubtful; see the notes after them.", "values": {"gap_slope_with_pressure_meV_per_GPa": -77.2, "gap_slope_with_log_volume_eV": 1.09, "least_direct_gap_slope_with_log_volume_eV": 0.97, "hydrostatic_bulk_modulus_GPa": 14.2}, "structure": {"cell": {"a": 11.588, "b": 5.022, "c": 13.763, "beta": 101.04}, "sites": [["Zn", "2a", 0, 0.0258, 0], ["H", "4c", -0.0088, 0.3885, 0.6243], ["H", "4c", 0.0437, 0.4681, 0.913], ["H", "4c", 0.0779, 0.9905, 0.3324], ["H", "4c", 0.0792, 0.3597, 0.2287], ["H", "4c", 0.0925, 0.7213, 0.7411], ["H", "4c", 0.1046, 0.0969, 0.5309], ["H", "4c", 0.1677, 0.3149, 0.9442], ["H", "4c", 0.1806, 0.6508, 0.4486], ["H", "4c", 0.1935, -0.019, 0.8464], ["C", "4c", 0.0859, 0.4089, 0.6344], ["C", "4c", 0.1467, 0.7062, 0.105], ["C", "4c", 0.143, 0.5985, 0.6996], ["C", "4c", 0.1492, 0.2468, 0.5812], ["C", "4c", 0.1714, 0.3365, 0.2246], ["C", "4c", 0.1726, 0.9684, 0.3426], ["C", "4c", 0.2162, 0.4971, 0.1632], ["C", "4c", 0.2297, 0.7766, 0.407], ["C", "4c", 0.2349, 0.1329, 0.2885], ["O", "4c", 0.0387, 0.7463, 0.1112], ["O", "4c", 0.0803, 0.2927, 0.929], ["O", "4c", 0.1923, 0.8494, 0.0472]], "relaxed_in": "r²SCAN+rVV10", "starting_structure": "a measured one from the Crystallography Open Database"}, "ground_state": {"method": "r²SCAN+rVV10", "program": "dft", "energy_above_hull_meV_per_atom": 153, "band_gap_eV": 2.93, "magnetic_order": "none"}, "notes_on_the_results": {"notes": ["With 2% less and more volume (steps of 0.02 in ln V), and the shape and atoms relaxed, the pressure changes by +0.31 and −0.26 GPa, which is a bulk modulus of 14.2 GPa. Each 1% of volume changes a by 0.21%, b by 0.15% and c by 0.65%, and the angles too.", "The r²SCAN+rVV10 gap changes by −22 meV when squeezed and by +22 meV when stretched, so dE/d ln V is 1.09 eV and dE/dP is −77.2 meV per GPa.", "The least direct gap changes by −20 meV when squeezed and by +19 meV when stretched, so its dE/d ln V is 0.97 eV and its dE/dP is −68.7 meV per GPa.", "A slope of under 1 eV in the volume is within the method's error, so even its sign is unsure.", "The remaining notes are on the crystal's structure and ground state.", "Its volume ends 8% smaller than in the measured structure from which it began. The calculation leaves out thermal and zero-point expansion."]}, "run_times": {"this_property": ["r²SCAN+rVV10 relaxation in a fixed cell, 9 runs (43 atoms, 120 k-points): from 17 s (1 step) to 1.7 min (8 steps) on 16 vCPUs, summing to 8.4 min.", "r²SCAN+rVV10 single point with band energies, 3 runs (43 atoms): from 13 s (24 k-points, bands at 42 k-points) to 40 s (30 k-points, bands at 43 k-points) on 16 vCPUs (Intel Xeon), summing to 84 s.", "Together these used 2.6 vCPU-hours."]}}